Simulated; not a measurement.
{"material": "amorphous SiO₂/largely crystalline HfO₂ with an oxide layer of 75% Ge and 25% Y", "family": "dipole layers between amorphous silica and largely crystalline hafnia", "design": {"dopant": "Ge", "codopant": "Y", "share": 25}, "added_cations_1e14_per_cm2": {"Ge": 5.44, "Y": 1.81}, "method": "Learned potentials made this structure. NEP89 quenched the two films, and PET-MAD relaxed them, and then, with every mass set to 25 u, melted the middle of the stack at 5000 K, held it at 3200 K for 4.5 ps, cooled it to 1400 K in 9 ps and then to 100 K, and relaxed it. r²SCAN at 500 eV (PAW, Γ point, dipole correction) then relaxed it for up to 12 steps, towards 0.12 eV/Å. Atoms tagged 0 stayed where the potentials put them, and those tagged 2 moved as one body. The undoped stacks' and crystalline oxides' values were calculated beforehand in the DFT code, with the same PAW files. A threshold shift is the vacuum step of a blank, which is the same stack with a layer of HfO₂, less this stack's.", "check_against_measurements": "This method missed its check: for six elements, differences between mean shifts were 0.32 V off, where 0.25 was allowed and predicting no change gives 0.44. That supports a large change's direction, and not its size. The other quantities are unchecked. No measured shift was compared for Ge. Measured with Y alone, in other stacks: −0.14 V for 0.1 nm of its oxide, and −0.22 V for 0.7 nm (Zheng et al., IEEE Transactions on Electron Devices, 2022).", "limits": "There is no silicon channel, gate metal or fixed charge, and the layer was put at the interface by hand. The potentials have no explicit long-range electrostatics. PET-MAD's energies favour large dipoles more than r²SCAN's do, so it probably exaggerates differences between layers. The slab's free faces can set its gap. The melt's height is fixed by an assumed volume for each oxide, which the added thickness mostly repeats.", "note": "This is one small glass. Its step scatters from glass to glass by 0.6 to 1.2 V, depending on the layer, so only the mean of many is a prediction. A state's shares are as the DFT code divides it among the atoms, and another division would give other shares.", "zero_of_the_shifts": "The blank only adds HfO₂ to HfO₂, which should shift nothing, yet its vacuum step lies 0.26 ± 0.05 V from that of the stack with no layer, for an unknown cause. So the zero of these shifts is unsure by about that much, and those from the blank were mostly more negative than the measured ones. This layer's mean shift is negative from the blank and positive from the stack with no layer, so the calculation doesn't show which way it moves a threshold.", "threshold_shift_of_all_cells_V": {"mean": -0.084, "standard_error": 0.071, "cells": 126, "mean_from_the_stack_with_no_layer": 0.177}, "r2SCAN": {"vacuum_step_hafnia_less_silica_eV": -1.533, "slab_gap_eV": 3.705, "highest_filled_state_shares": {"Si": 0.01, "O": 0.96, "Hf": 0.03, "Ge": 0.0, "Y": 0.01}, "lowest_empty_state_shares": {"Si": 0.0, "O": 0.53, "Hf": 0.19, "Ge": 0.28, "Y": 0.0}, "threshold_shift_V": 0.053, "largest_force_left_eV_per_angstrom": 0.113, "dopants": {"Ge": {"effective_coordination_number": 4.22, "oxygen_bond_angstrom": 1.777, "share_of_its_oxygens_on_Si": 0.13, "share_of_its_oxygens_on_Hf": 0.7}, "Y": {"effective_coordination_number": 4.98, "oxygen_bond_angstrom": 2.261, "share_of_its_oxygens_on_Si": 0.6, "share_of_its_oxygens_on_Hf": 0.4}}, "Si_O_Si_bridges": 44, "oxygens_on_one_Si": 8, "O_O_bonds": 0}, "structure_from_the_learned_potentials": {"cell_angstrom": [10.5, 10.5, 29.0], "elements": "Si O Si O O O O O O Si O O Si O O O Si O O O Si O O O Si O O O O O Si O Si Si Si Si Si Si O O O O O Si Si O O O Si O O Si O Si Si O O Si O Si O O O O Si O O O O O Si O O Hf O O O O O O O O Hf Hf O Hf O O Hf O O O O O O O O O Hf Hf Hf Hf Hf Hf Hf O Hf O O O O O Hf Hf Hf Hf O O O Hf O O O Hf O O O Hf O O O O O Hf Hf O O O O Hf O Hf O O Ge O O Ge Ge O O O O O Ge Y O O O O O Ge Ge O O O Y", "tags": "00101001100001000111111100000101000011100011011011010110011001000110111021122122111211212121211222121211122111121121221122221122221212211212122111111111111111111111111", "positions_angstrom": [[4.132, 8.754, 5.858], [2.688, 8.373, 5.157], [9.283, 9.941, 12.801], [7.721, 10.191, 6.22], [9.266, 0.51, 11.579], [3.812, 10.216, 6.466], [1.936, 1.716, 5.977], [3.889, 3.362, 9.903], [4.449, 9.82, 12.404], [5.612, 3.394, 6.57], [0.353, 2.418, 8.067], [10.269, 0.332, 6.573], [8.254, 7.881, 8.394], [9.367, 2.842, 10.234], [8.756, 3.938, 7.829], [3.432, 5.638, 8.277], [9.342, 2.672, 8.66], [1.529, 1.001, 15.818], [1.518, 6.716, 12.979], [6.251, 3.32, 10.768], [5.026, 7.188, 10.45], [5.534, 5.71, 9.781], [8.029, 2.606, 12.454], [1.51, 6.49, 10.107], [0.407, 1.832, 6.528], [3.043, 1.366, 8.246], [9.001, 9.326, 8.377], [4.945, 4.82, 6.147], [0.233, 7.231, 5.478], [9.231, 8.491, 12.115], [9.237, 6.753, 5.916], [3.681, 7.697, 9.697], [8.638, 3.799, 6.202], [2.546, 6.866, 8.902], [3.883, 5.871, 6.722], [1.753, 7.31, 6.004], [1.047, 5.949, 11.6], [6.537, 2.242, 11.934], [4.366, 0.631, 10.121], [9.83, 2.774, 5.701], [2.514, 5.866, 5.826], [5.71, 3.415, 8.175], [0.131, 2.566, 12.514], [1.642, 2.869, 12.037], [7.04, 8.724, 6.0], [5.85, 5.308, 14.065], [2.206, 6.909, 18.286], [8.46, 1.379, 8.182], [5.338, 4.065, 9.638], [6.496, 1.087, 16.043], [4.424, 7.41, 6.746], [8.69, 7.11, 11.462], [5.634, 8.903, 5.196], [6.018, 6.608, 13.15], [9.346, 2.119, 11.681], [9.16, 6.843, 7.539], [8.917, 5.226, 5.489], [3.335, 1.829, 9.763], [8.203, 7.329, 9.911], [3.354, 1.25, 6.678], [6.888, 8.104, 7.522], [7.439, 6.594, 12.332], [7.098, 3.296, 5.905], [4.581, 2.198, 6.166], [8.854, 0.055, 7.332], [0.198, 10.254, 13.544], [6.484, 0.633, 11.489], [1.863, 7.658, 7.623], [5.802, 8.686, 10.425], [4.859, 6.755, 11.998], [5.211, 10.114, 11.039], [8.114, 7.74, 5.254], [9.158, 1.545, 23.789], [6.778, 1.522, 18.672], [8.14, 4.906, 20.258], [6.349, 1.543, 23.839], [9.159, 5.048, 23.787], [8.04, 8.636, 20.187], [1.419, 3.294, 22.028], [3.914, 8.544, 23.79], [4.988, 7.358, 17.771], [10.452, 8.197, 19.733], [8.229, 10.141, 16.025], [10.453, 10.292, 23.416], [0.831, 6.225, 15.917], [4.097, 3.43, 19.642], [3.909, 1.55, 23.785], [2.833, 5.073, 20.245], [7.786, 1.545, 22.316], [8.197, 10.332, 18.195], [3.95, 6.793, 21.83], [2.562, 2.452, 13.308], [9.165, 8.546, 23.79], [2.011, 8.719, 15.038], [10.419, 5.181, 19.01], [3.906, 5.048, 23.791], [6.348, 5.043, 23.841], [3.944, 3.301, 21.83], [4.874, 7.943, 15.838], [5.203, 6.794, 23.416], [6.693, 8.446, 18.494], [2.538, 5.046, 22.314], [9.401, 3.398, 19.661], [9.081, 6.618, 19.691], [4.081, 6.678, 19.612], [6.669, 3.295, 22.027], [10.456, 6.794, 23.412], [0.866, 10.025, 18.424], [5.227, 2.545, 17.764], [9.284, 1.342, 16.012], [2.691, 1.458, 20.117], [9.195, 3.293, 21.833], [1.319, 4.94, 17.36], [1.608, 1.554, 18.325], [7.786, 5.045, 22.316], [4.218, 10.375, 19.774], [9.198, 10.293, 21.832], [1.099, 5.045, 23.837], [5.187, 5.053, 19.406], [9.513, 10.22, 19.728], [1.099, 1.543, 23.843], [6.355, 8.546, 23.842], [6.672, 10.294, 22.024], [5.198, 3.295, 23.414], [5.232, 8.494, 19.982], [4.093, 2.049, 15.489], [6.674, 6.796, 22.029], [5.206, 10.293, 23.414], [1.422, 10.295, 22.028], [3.949, 10.291, 21.833], [6.837, 8.718, 16.439], [9.199, 6.796, 21.83], [8.098, 1.523, 20.227], [2.541, 8.546, 22.316], [2.535, 1.545, 22.317], [0.06, 3.224, 17.48], [9.99, 9.245, 16.041], [1.425, 6.796, 22.022], [0.018, 1.605, 19.609], [10.449, 3.293, 23.416], [5.687, 2.231, 13.304], [7.79, 8.545, 22.317], [1.105, 8.543, 23.839], [2.73, 8.728, 20.088], [1.468, 8.398, 18.899], [1.657, 4.445, 11.681], [7.893, 6.901, 18.237], [1.877, 6.968, 14.702], [4.737, 0.888, 16.763], [5.639, 10.353, 18.234], [2.537, 3.399, 18.256], [8.112, 3.924, 15.535], [4.471, 9.89, 15.697], [8.115, 3.004, 18.125], [2.422, 2.386, 15.037], [5.752, 10.464, 13.886], [1.919, 3.884, 15.692], [3.514, 6.62, 15.202], [2.06, 1.911, 10.781], [9.917, 6.04, 11.531], [8.06, 10.112, 13.911], [0.798, 9.96, 15.152], [9.036, 2.939, 16.547], [5.9, 7.959, 14.087], [3.326, 0.477, 17.895], [5.325, 1.614, 20.104], [6.035, 3.48, 15.088]]}, "structure_after_r2SCAN": {"cell_angstrom": [10.5, 10.5, 29.0], "elements": "Si O Si O O O O O O Si O O Si O O O Si O O O Si O O O Si O O O O O Si O Si Si Si Si Si Si O O O O O Si Si O O O Si O O Si O Si Si O O Si O Si O O O O Si O O O O O Si O O Hf O O O O O O O O Hf Hf O Hf O O Hf O O O O O O O O O Hf Hf Hf Hf Hf Hf Hf O Hf O O O O O Hf Hf Hf Hf O O O Hf O O O Hf O O O Hf O O O O O Hf Hf O O O O Hf O Hf O O Ge O O Ge Ge O O O O O Ge Y O O O O O Ge Ge O O O Y", "tags": "00101001100001000111111100000101000011100011011011010110011001000110111021122122111211212121211222121211122111121121221122221122221212211212122111111111111111111111111", "positions_angstrom": [[4.132, 8.754, 5.858], [2.688, 8.373, 5.157], [9.433, 9.864, 12.649], [7.721, 10.191, 6.22], [9.406, 0.451, 11.443], [3.812, 10.216, 6.466], [1.936, 1.716, 5.977], [3.952, 3.321, 9.956], [4.518, 9.801, 12.328], [5.612, 3.394, 6.57], [0.353, 2.418, 8.067], [10.269, 0.332, 6.573], [8.254, 7.881, 8.394], [9.43, 2.85, 10.229], [8.756, 3.938, 7.829], [3.432, 5.638, 8.277], [9.342, 2.672, 8.66], [1.714, 0.911, 15.646], [1.594, 6.676, 12.882], [6.362, 3.311, 10.722], [5.055, 7.151, 10.41], [5.563, 5.688, 9.731], [8.121, 2.488, 12.41], [1.507, 6.45, 10.07], [0.407, 1.832, 6.528], [3.043, 1.366, 8.246], [9.001, 9.326, 8.377], [4.945, 4.82, 6.147], [0.233, 7.231, 5.478], [9.345, 8.404, 11.998], [9.237, 6.753, 5.916], [3.684, 7.674, 9.717], [8.638, 3.799, 6.202], [2.546, 6.866, 8.902], [3.883, 5.871, 6.722], [1.753, 7.31, 6.004], [1.088, 5.875, 11.547], [6.631, 2.19, 11.849], [4.417, 0.604, 10.062], [9.83, 2.774, 5.701], [2.514, 5.866, 5.826], [5.71, 3.415, 8.175], [0.216, 2.494, 12.506], [1.706, 2.808, 11.966], [7.04, 8.724, 6.0], [5.968, 5.32, 14.08], [2.428, 6.824, 18.074], [8.46, 1.379, 8.182], [5.383, 4.044, 9.638], [6.686, 1.001, 15.9], [4.424, 7.41, 6.746], [8.766, 7.02, 11.396], [5.634, 8.903, 5.196], [6.12, 6.552, 13.069], [9.45, 2.056, 11.634], [9.16, 6.843, 7.539], [8.917, 5.226, 5.489], [3.377, 1.802, 9.747], [8.219, 7.277, 9.882], [3.354, 1.25, 6.678], [6.888, 8.104, 7.522], [7.527, 6.489, 12.262], [7.098, 3.296, 5.905], [4.581, 2.198, 6.166], [8.854, 0.055, 7.332], [0.364, 10.143, 13.373], [6.559, 0.587, 11.382], [1.863, 7.658, 7.623], [5.841, 8.64, 10.357], [4.928, 6.677, 11.951], [5.266, 10.079, 10.956], [8.114, 7.74, 5.254], [9.38, 1.444, 23.564], [6.987, 1.42, 18.456], [8.352, 4.81, 20.029], [6.571, 1.441, 23.614], [9.381, 4.946, 23.561], [8.251, 8.536, 19.962], [1.641, 3.192, 21.802], [4.136, 8.442, 23.565], [5.21, 7.235, 17.573], [10.662, 8.099, 19.499], [8.42, 10.058, 15.832], [10.675, 10.191, 23.19], [0.974, 6.134, 15.784], [4.323, 3.329, 19.418], [4.131, 1.449, 23.56], [3.042, 4.978, 20.004], [8.008, 1.443, 22.091], [8.414, 10.247, 17.98], [4.172, 6.692, 21.605], [2.713, 2.367, 13.156], [9.387, 8.444, 23.564], [2.182, 8.635, 14.9], [10.627, 5.082, 18.81], [4.128, 4.946, 23.565], [6.57, 4.942, 23.615], [4.166, 3.199, 21.605], [5.044, 7.848, 15.661], [5.425, 6.693, 23.191], [6.904, 8.333, 18.275], [2.76, 4.944, 22.089], [9.601, 3.3, 19.431], [9.293, 6.517, 19.462], [4.298, 6.576, 19.395], [6.891, 3.193, 21.801], [10.678, 6.693, 23.186], [1.074, 9.943, 18.225], [5.428, 2.475, 17.57], [9.469, 1.269, 15.762], [2.902, 1.363, 19.917], [9.417, 3.192, 21.607], [1.536, 4.849, 17.192], [1.815, 1.469, 18.138], [8.008, 4.943, 22.09], [4.437, 10.274, 19.569], [9.42, 10.191, 21.607], [1.322, 4.943, 23.612], [5.408, 4.952, 19.186], [9.725, 10.125, 19.506], [1.321, 1.442, 23.618], [6.577, 8.444, 23.616], [6.894, 10.192, 21.798], [5.42, 3.193, 23.188], [5.445, 8.381, 19.777], [4.265, 1.937, 15.33], [6.896, 6.694, 21.804], [5.428, 10.191, 23.189], [1.644, 10.193, 21.802], [4.171, 10.19, 21.608], [7.02, 8.645, 16.237], [9.421, 6.694, 21.604], [8.307, 1.42, 20.003], [2.763, 8.444, 22.091], [2.757, 1.443, 22.091], [0.261, 3.136, 17.274], [10.177, 9.164, 15.882], [1.647, 6.695, 21.796], [0.223, 1.514, 19.402], [10.671, 3.192, 23.191], [5.786, 2.197, 13.216], [8.013, 8.443, 22.092], [1.328, 8.441, 23.614], [2.931, 8.64, 19.871], [1.681, 8.311, 18.67], [1.712, 4.383, 11.627], [8.124, 6.811, 17.992], [2.018, 6.885, 14.584], [4.925, 0.793, 16.594], [5.85, 10.246, 18.051], [2.759, 3.287, 18.044], [8.292, 3.858, 15.343], [4.64, 9.791, 15.557], [8.322, 2.89, 17.895], [2.604, 2.299, 14.877], [5.887, 10.411, 13.759], [2.126, 3.809, 15.514], [3.653, 6.536, 15.068], [2.065, 1.854, 10.701], [9.962, 5.928, 11.488], [8.209, 10.048, 13.745], [0.976, 9.879, 14.98], [9.248, 2.863, 16.315], [6.034, 7.956, 13.91], [3.532, 0.388, 17.717], [5.539, 1.514, 19.894], [6.198, 3.437, 15.015]]}, "run_times": ["melt and quench of 2 cells with the learned potential PET-MAD, 64 runs (167 atoms): 2,322 to 6,673 s each on 4 vCPUs (AMD EPYC, Intel Xeon).", "r²SCAN relaxation, 127 runs (167 atoms): 107 to 737 s each on 16 vCPUs (AMD EPYC, Intel Xeon).", "HSE06 single point, 4 runs (167 atoms): 471 to 529 s each on 16 vCPUs (AMD EPYC)."]}